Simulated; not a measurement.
{"formula": "PdCr6S8", "space_group": "R-3", "property": "magnetic ordering temperature, exchange couplings and magnons", "method": {"name": "r²SCAN linear response, with a classical Monte Carlo", "program": "The DFT code and UppASD 6.0.2"}, "notes": ["The spins are turned slightly, with all the electrons free to relax, and the energy is mapped on E = −Σ J e·e over pairs of unit vectors, so a positive J favours parallel spins.", "The magnons are from linear spin-wave theory without anisotropy.", "The Curie–Weiss temperature is much rougher than an ordering temperature, and can have the wrong sign where couplings compete.", "A coupling's neighbours are the number of such pairs that an atom of its first site has, on average.", "With the same couplings, quantum spins S would have mean-field and Curie–Weiss temperatures (S + 1)/S times as large as these classical ones.", "The remaining notes are on the crystal's structure and ground state.", "r²SCAN can choose the wrong magnetic order, or give one to a crystal that really has none."], "caution": "Some of these results are doubtful; see the notes after them.", "structure": {"cell": {"a": 9.531, "c": 10.254}, "sites": [["Pd", "3a", 0, 0, 0], ["Cr", "18f", 0.0167, 0.1865, 0.3801], ["S", "6c", 0, 0, 0.224], ["S", "18f", 0.0369, 0.4018, 0.2598]], "relaxed_in": "r²SCAN", "starting_structure": "a calculated one from the Alexandria database"}, "values": {"neel_temperature_K": 242, "mean_field_temperature_K": 569, "curie_weiss_temperature_K": -452, "model_keeps_the_order": true, "magnon_bandwidth_meV": 103, "fastest_magnon_speed_km_per_s": 20, "mean_spins_with_what_they_induce_μB": {"Cr": 2.78}, "chief_couplings": [{"pair": "Cr–Cr", "distance_Å": 2.95, "neighbours": 2, "spins": "parallel", "J_meV": 7.5}, {"pair": "Cr–Cr", "distance_Å": 2.99, "neighbours": 1, "spins": "opposed", "J_meV": -88.9}, {"pair": "Cr–Cr", "distance_Å": 2.99, "neighbours": 2, "spins": "opposed", "J_meV": -20.4}, {"pair": "Cr–Cr", "distance_Å": 4.2, "neighbours": 1, "spins": "opposed", "J_meV": -15.2}, {"pair": "Cr–Cr", "distance_Å": 4.28, "neighbours": 2, "spins": "parallel", "J_meV": 2.9}, {"pair": "Cr–Cr", "distance_Å": 4.32, "neighbours": 2, "spins": "opposed", "J_meV": 3.2}, {"pair": "Cr–Cr", "distance_Å": 6.48, "neighbours": 2, "spins": "parallel", "J_meV": -2.9}, {"pair": "Cr–Cr", "distance_Å": 6.48, "neighbours": 4, "spins": "parallel", "J_meV": -0.5}]}, "ground_state": {"method": "r²SCAN", "program": "dft", "energy_above_hull_meV_per_atom": 149, "magnetic_order": "antiferromagnetic"}, "notes_on_the_results": {"notes": ["In this calculation it is an insulator, with a gap of 0.15 eV. That is judged on a k-mesh, between whose points so narrow a gap may close.", "All of one atom's couplings add up to: Cr +147 meV. In such a sum each counts as positive where it favours this order. The model fades them out between 7 and 14 Å, and each sum is of the faded ones, though the chief couplings are given whole. In the model, parallel spins lie 132 meV per spin above this order, with the structure held.", "In the model this order is stable against every small turn, so no spiral, canting or other order lies lower.", "The response is on a k-mesh of 125 points, with a smearing of 0.05 eV. The DFT code warned that this smearing is too wide for a gap on that mesh, so the couplings may be far from those at 0 K.", "For Cr, Mn, Fe and Ni, r²SCAN's couplings are usually too strong (judging by Alaei et al., arXiv:2504.15764). Classical spins order too low, which partly hides that in the temperature.", "The remaining notes are on the crystal's structure and ground state.", "Calculated moments can open a gap as narrow as this crystal's in one that is really a metal, as r²SCAN's do in TaSe₂, though a real gap may also be wider."]}, "run_times": {"this_property": ["r²SCAN single point (15 atoms, 54 k-points, spin-polarised, light settings): 15 s on 4 vCPUs (AMD EPYC).", "r²SCAN single point with exchange couplings (15 atoms, 5×5×5 k-mesh, spin-polarised): 23 min on 16 vCPUs (Intel Xeon).", "UppASD, classical Heisenberg Monte Carlo temperature scan with the model's ground state and spin waves (6 spins and 762 couplings per cell, supercells of some thousands of spins): 4.7 min on 2 vCPUs (AMD EPYC).", "Together these used 6.2 vCPU-hours."]}}